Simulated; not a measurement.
{"formula": "MgSiP2", "space_group": "Pna2_1", "property": "relaxed structure and formation energy", "method": {"name": "r²SCAN", "program": "dft", "known_error": "On compounds other than oxides and halides in our tests, it missed measured formation enthalpies by 0.06 eV per atom and volumes by 1.6% on average. Its competing phases and elements may have used any of our builds. Put on one zero, their energies agreed within 0.13 meV per atom in nine of ten, but about one magnetic run in fifty ended in another state."}, "notes": ["A learned potential took the relaxation's first steps, and DFT finished it. No distortion of lower symmetry was looked for, except any that an order of spins or orbitals brings, so the crystal may be unstable against one.", "The hull is built from a list of measured and predicted phases of these elements, in the same method. Most of those were relaxed by a learned potential and then loosely by DFT, which in a few left the potential's cell as it was.", "A label such as P1 counts that element's sites, in the structure's order.", "The formation energy is relative to hcp Mg, diamond Si and black P (measured enthalpies usually start from red P or else from white P, which lies higher).", "The gap in r²SCAN is typically 20 to 30% too narrow, by our tests."], "values": {"formation_energy_eV_per_atom": -0.524, "energy_above_hull_meV_per_atom": 0, "cohesive_energy_eV_per_atom": 3.81, "band_gap_eV": 2.12, "gap_is_direct": false, "least_direct_gap_eV": 2.28, "density_g_per_cm3": 2.26, "volume_Å3_per_atom": 20.97, "magnetic_order": "none", "dimensions_of_bonding": 3, "is_polar": true, "nearest_neighbours_Å": {"Si–P": 2.24, "Mg–P": 2.53}, "neighbours": {"Mg": "4 P at 2.53 to 2.56 Å [MgP₄ tetrahedron, angles 105 to 117°]", "Si": "4 P at 2.24 to 2.27 Å [SiP₄ tetrahedron, angles 106 to 112°]", "P1": "2 Si at 2.24 and 2.27 Å (119° apart) and 2 Mg at 2.53 and 2.54 Å", "P2": "2 Si at 2.25 and 2.26 Å (117° apart) and 2 Mg at 2.55 and 2.56 Å"}, "shortest_distances_of_other_pairs_Å": {"Mg–Si": 3.73, "Si–Si": 3.84, "Mg–Mg": 3.89}, "lowest_mixture_of_other_formulas": [{"formula": "SiP", "space_group": "Cmc2_1", "share_of_atoms": 0.5, "formation_energy_eV_per_atom": -0.182, "structure_is_from": "the Materials Project"}, {"formula": "Mg3P2", "space_group": "Ia-3", "share_of_atoms": 0.375, "formation_energy_eV_per_atom": -0.824, "structure_is_from": "the Materials Project"}, {"formula": "MgP4", "space_group": "P2_1/c", "share_of_atoms": 0.125, "formation_energy_eV_per_atom": -0.399, "structure_is_from": "the Materials Project"}], "energy_above_that_mixture_meV_per_atom": -75}, "measured": ["Measured on MgSiP2 (chalcopyrite, I-42d): band gap 2.34 eV (UV-vis-NIR transmittance).", "Measured on MgSiP2 (I-42d): band gap 2.2 eV.", "Measured on MgSiP2 (chalcopyrite, I-42d): band gap 2.03 eV (298 K, pseudodirect, E perpendicular to c, photoconductivity).", "Measured on MgSiP2 (chalcopyrite, I-42d): band gap 2.03 eV.", "Measured on MgSiP2 (chalcopyrite, I-42d): density 2.29 g/cm³ (from lattice constants).", "Measured on MgSiP2 (chalcopyrite, I-42d): density 2.296 g/cm³ (X-ray).", "Measured on MgSiP2 (I-42d): volume 20.65 Å³/atom (diffraction)."], "structure": {"cell": {"a": 6.574, "b": 8.04, "c": 6.349}, "sites": [["Mg", "4a", 0.0881, 0.1205, 0], ["Si", "4a", 0.0694, 0.626, 0.0038], ["P", "4a", 0.0524, 0.6072, 0.3593], ["P", "4a", 0.1029, 0.1458, 0.3997]], "relaxed_in": "r²SCAN", "before_relaxation": {"source": "a calculated one from the Alexandria database", "space_group": "Pna2_1", "cell": {"a": 6.598, "b": 8.081, "c": 6.384}, "sites": [["Mg", "4a", 0.09, 0.1207, 0], ["Si", "4a", 0.0691, 0.6261, 0.0025], ["P", "4a", 0.0511, 0.6078, 0.358], ["P", "4a", 0.1023, 0.145, 0.3991]]}}, "notes_on_the_results": {"notes": ["Through its 4 P, Mg shares corners with 4 Mg (Mg–P–Mg 99 to 100°) and 8 Si. Through its 4 P, Si shares corners with 8 Mg and 4 Si (Si–P–Si 117 to 119°).", "Another structure of this formula, one from the Materials Project in space group I-42d, lies 2 meV per atom below the crystal, which counts as a tie, and has nearly the same volume.", "No moments survive from a start with parallel spins.", "The band gap is indirect, from Γ to a point near k = (0.47, 0.01, 0.01). The least direct gap lies at Γ. Here k is in the reciprocal axes of the conventional cell."]}, "run_times": {"relaxation_and_ground_state": ["The learned potential PET-MAD, first guess at the structure, which DFT may not use (16 atoms): 17 s on 4 vCPUs (AMD EPYC).", "r²SCAN single point, 2 runs (16 atoms): 18 s (36 k-points, spin-polarised) and 19 s (120 k-points) on 4 vCPUs (AMD EPYC).", "r²SCAN relaxation (16 atoms, 36 k-points, 4 steps): 20 s on 4 vCPUs (AMD EPYC).", "r²SCAN single point with band energies (16 atoms, 36 k-points, bands at 56 k-points): 10 s on 16 vCPUs (AMD EPYC).", "r²SCAN single point with band energies, 5 runs (16 atoms, 36 k-points): from 12 s (bands at 14 k-points) to 15 s (bands at 15 k-points) on 4 vCPUs (AMD EPYC), summing to 69 s.", "Together these used 12 vCPU-minutes."]}}